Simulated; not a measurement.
{"series": "Ions by the loss of X from SiBr2IX, in the gas", "what_changes": "the ligand X", "about": "These values are gathered from the members' own records, and the series may have further members that aren't given here. A pair of members is compared in the methods that have both. The methods disagree on it if two put it in opposite orders, each by more than any stated margin, and it's otherwise too close to tell if one is within that margin. Signs are counted likewise. A percentage is null where the mean size is within the margin. Agreement between methods doesn't show that they're right.", "quantities": [{"quantity": "the threshold at 0 K of dissociative attachment, with the electron on what is lost, in eV", "methods_and_checks": ["A threshold is the least energy that an electron has to bring for the parts at rest, with no barrier or resonance calculated, and a negative one means that the step gives out energy. Single points in PySCF, in a triple-zeta basis with diffuse functions (quadruple zeta for CCSD(T)), on ωB97X-D3(BJ) structures, with a shared spin–orbit shift and, unless the value is vertical, zero-point energy. A member may never have been made. Each ion has the lowest form that any start reached. Other isomers weren't searched for, and may lie lower. Thresholds of attachment aren't checked against measurements."], "members": [{"member": "e⁻ + SiHBr2I → SiBr2I + H⁻ (X = H)", "ωB97M-V": 2.92, "PBE0-D3(BJ)": 2.86, "r²SCAN-D4": 2.76, "B2GP-PLYP-D3(BJ)": 3.04, "CCSD(T)": 2.97}, {"member": "e⁻ + SiFBr2I → SiBr2I + F⁻ (X = F)", "ωB97M-V": 3.01, "PBE0-D3(BJ)": 2.81, "r²SCAN-D4": 2.85, "B2GP-PLYP-D3(BJ)": 2.87, "CCSD(T)": 3.01}, {"member": "e⁻ + SiClBr2I → SiBr2I + Cl⁻ (X = Cl)", "ωB97M-V": 0.91, "PBE0-D3(BJ)": 0.79, "r²SCAN-D4": 0.71, "B2GP-PLYP-D3(BJ)": 0.84, "CCSD(T)": 0.9}], "agreement": {"margin": 0.05, "all methods": {"on_each_member's_sign": {"agree": 3, "disagree": 0}, "on_each_pair's_order": {"agree": 2, "disagree": 1}}, "PBE0-D3(BJ) against ωB97M-V": {"on_each_member's_sign": {"agree": 3, "disagree": 0}, "on_each_pair's_order": {"agree": 2, "disagree": 0, "too_close_to_tell": 1}, "mean_difference": -0.127, "mean_absolute_difference_as_percent_of_the_mean_size": 5.6, "mean_absolute_difference_in_changes_between_members_as_percent_of_their_mean_size": 6.7}, "r²SCAN-D4 against ωB97M-V": {"on_each_member's_sign": {"agree": 3, "disagree": 0}, "on_each_pair's_order": {"agree": 3, "disagree": 0}, "mean_difference": -0.173, "mean_absolute_difference_as_percent_of_the_mean_size": 7.6, "mean_absolute_difference_in_changes_between_members_as_percent_of_their_mean_size": 1.9}, "B2GP-PLYP-D3(BJ) against ωB97M-V": {"on_each_member's_sign": {"agree": 3, "disagree": 0}, "on_each_pair's_order": {"agree": 2, "disagree": 1}, "mean_difference": -0.03, "mean_absolute_difference_as_percent_of_the_mean_size": 4.8, "mean_absolute_difference_in_changes_between_members_as_percent_of_their_mean_size": 12.4}, "CCSD(T) against ωB97M-V": {"on_each_member's_sign": {"agree": 3, "disagree": 0}, "on_each_pair's_order": {"agree": 2, "disagree": 0, "too_close_to_tell": 1}, "mean_difference": 0.0133, "mean_absolute_difference_as_percent_of_the_mean_size": 0.9, "mean_absolute_difference_in_changes_between_members_as_percent_of_their_mean_size": 2.9}}}, {"quantity": "the threshold at 0 K of dissociative ionisation, in eV", "methods_and_checks": ["A threshold is the least energy that an electron has to bring for the parts at rest, with no barrier or resonance calculated, and a negative one means that the step gives out energy. Single points in PySCF, in a triple-zeta basis with diffuse functions (quadruple zeta for CCSD(T)), on ωB97X-D3(BJ) structures, with a shared spin–orbit shift and, unless the value is vertical, zero-point energy. A member may never have been made. Each ion has the lowest form that any start reached. Other isomers weren't searched for, and may lie lower. The check that follows covers only the members that are marked as within it. On 16 measured thresholds of dissociative ionisation (of halomethanes, three hydrides and three carbonyls), ωB97M-V is off by a mean of 0.25 eV (2.1%), which passes the limit of 3% that was set beforehand, as do its trends."], "members": [{"member": "e⁻ + SiHBr2I → SiBr2I⁺ + H + 2 e⁻ (X = H)", "ωB97M-V": 11.1, "PBE0-D3(BJ)": 10.98, "r²SCAN-D4": 11.0, "B2GP-PLYP-D3(BJ)": 10.96, "CCSD(T)": 11.12}, {"member": "e⁻ + SiFBr2I → SiBr2I⁺ + F + 2 e⁻ (X = F)", "ωB97M-V": 13.76, "PBE0-D3(BJ)": 13.57, "r²SCAN-D4": 13.7, "B2GP-PLYP-D3(BJ)": 13.64, "CCSD(T)": 13.79}, {"member": "e⁻ + SiClBr2I → SiBr2I⁺ + Cl + 2 e⁻ (X = Cl)", "ωB97M-V": 11.91, "PBE0-D3(BJ)": 11.85, "r²SCAN-D4": 11.84, "B2GP-PLYP-D3(BJ)": 11.76, "CCSD(T)": 11.85}], "agreement": {"margin": 0.05, "all methods": {"on_each_member's_sign": {"agree": 3, "disagree": 0}, "on_each_pair's_order": {"agree": 3, "disagree": 0}}, "PBE0-D3(BJ) against ωB97M-V": {"on_each_member's_sign": {"agree": 3, "disagree": 0}, "on_each_pair's_order": {"agree": 3, "disagree": 0}, "mean_difference": -0.123, "mean_absolute_difference_as_percent_of_the_mean_size": 1.0, "mean_absolute_difference_in_changes_between_members_as_percent_of_their_mean_size": 4.9}, "r²SCAN-D4 against ωB97M-V": {"on_each_member's_sign": {"agree": 3, "disagree": 0}, "on_each_pair's_order": {"agree": 3, "disagree": 0}, "mean_difference": -0.0767, "mean_absolute_difference_as_percent_of_the_mean_size": 0.6, "mean_absolute_difference_in_changes_between_members_as_percent_of_their_mean_size": 1.5}, "B2GP-PLYP-D3(BJ) against ωB97M-V": {"on_each_member's_sign": {"agree": 3, "disagree": 0}, "on_each_pair's_order": {"agree": 3, "disagree": 0}, "mean_difference": -0.137, "mean_absolute_difference_as_percent_of_the_mean_size": 1.1, "mean_absolute_difference_in_changes_between_members_as_percent_of_their_mean_size": 1.1}, "CCSD(T) against ωB97M-V": {"on_each_member's_sign": {"agree": 3, "disagree": 0}, "on_each_pair's_order": {"agree": 3, "disagree": 0}, "mean_difference": -0.00333, "mean_absolute_difference_as_percent_of_the_mean_size": 0.3, "mean_absolute_difference_in_changes_between_members_as_percent_of_their_mean_size": 3.4}}}, {"quantity": "the threshold at 0 K of dissociative attachment, with the electron on what remains, in eV", "methods_and_checks": ["A threshold is the least energy that an electron has to bring for the parts at rest, with no barrier or resonance calculated, and a negative one means that the step gives out energy. Single points in PySCF, in a triple-zeta basis with diffuse functions (quadruple zeta for CCSD(T)), on ωB97X-D3(BJ) structures, with a shared spin–orbit shift and, unless the value is vertical, zero-point energy. A member may never have been made. Each ion has the lowest form that any start reached. Other isomers weren't searched for, and may lie lower. Thresholds of attachment aren't checked against measurements."], "members": [{"member": "e⁻ + SiHBr2I → SiBr2I⁻ + H (X = H)", "ωB97M-V": 0.42, "PBE0-D3(BJ)": 0.41, "r²SCAN-D4": 0.48, "B2GP-PLYP-D3(BJ)": 0.45, "CCSD(T)": 0.51}, {"member": "e⁻ + SiFBr2I → SiBr2I⁻ + F (X = F)", "ωB97M-V": 3.08, "PBE0-D3(BJ)": 2.99, "r²SCAN-D4": 3.18, "B2GP-PLYP-D3(BJ)": 3.13, "CCSD(T)": 3.18}, {"member": "e⁻ + SiClBr2I → SiBr2I⁻ + Cl (X = Cl)", "ωB97M-V": 1.23, "PBE0-D3(BJ)": 1.27, "r²SCAN-D4": 1.32, "B2GP-PLYP-D3(BJ)": 1.26, "CCSD(T)": 1.24}], "agreement": {"margin": 0.05, "all methods": {"on_each_member's_sign": {"agree": 3, "disagree": 0}, "on_each_pair's_order": {"agree": 3, "disagree": 0}}, "PBE0-D3(BJ) against ωB97M-V": {"on_each_member's_sign": {"agree": 3, "disagree": 0}, "on_each_pair's_order": {"agree": 3, "disagree": 0}, "mean_difference": -0.02, "mean_absolute_difference_as_percent_of_the_mean_size": 3.0, "mean_absolute_difference_in_changes_between_members_as_percent_of_their_mean_size": 4.9}, "r²SCAN-D4 against ωB97M-V": {"on_each_member's_sign": {"agree": 3, "disagree": 0}, "on_each_pair's_order": {"agree": 3, "disagree": 0}, "mean_difference": 0.0833, "mean_absolute_difference_as_percent_of_the_mean_size": 5.3, "mean_absolute_difference_in_changes_between_members_as_percent_of_their_mean_size": 1.5}, "B2GP-PLYP-D3(BJ) against ωB97M-V": {"on_each_member's_sign": {"agree": 3, "disagree": 0}, "on_each_pair's_order": {"agree": 3, "disagree": 0}, "mean_difference": 0.0367, "mean_absolute_difference_as_percent_of_the_mean_size": 2.3, "mean_absolute_difference_in_changes_between_members_as_percent_of_their_mean_size": 0.8}, "CCSD(T) against ωB97M-V": {"on_each_member's_sign": {"agree": 3, "disagree": 0}, "on_each_pair's_order": {"agree": 3, "disagree": 0}, "mean_difference": 0.0667, "mean_absolute_difference_as_percent_of_the_mean_size": 4.2, "mean_absolute_difference_in_changes_between_members_as_percent_of_their_mean_size": 3.4}}}]}